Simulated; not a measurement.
{"formula": "Hg7O3Cl2", "space_group": "Pbcm", "property": "orbital make-up of the electronic states", "method": {"name": "r²SCAN, with Löwdin's projections of the states", "program": "our DFT code", "known_error": "In our tests on 61 crystals, our DFT code and VASP agreed within 0.05 eV on a centre and 1 point on a share nine times in ten, but another choice of orbitals often changes a share by 10 to 60% of itself, and typically moves a centre by 0.1 eV, or by 0.3 for an early metal's d and 0.7 for a metal's p."}, "notes": ["Our DFT code projects the states on free atoms' orbitals, made orthogonal by Löwdin's method, and our own script averages over energy, so counts and shares are approximate.", "A shell's centre is the mean energy of the middle 80% of its filled states, over all its element's atoms, and its marks are the means around their 10% and 90% points. Its count includes its share of the bonds, so a formally empty shell has one too.", "What a shell has below the lowest energy that is counted, as in the 2s bands of N, O and F, is left out, so its count can be short.", "Energies are from the valence-band top, and states are counted down to −12 eV, or −17 for Hg 5d. A shell may have gaps between its marks, so its centre is a mean and needn't be a level. Weight in a distant band can pull a mark far out, and the centre too.", "The shares of the highest filled and the lowest empty state are means over any states that are degenerate with them. Those within 0.3 eV can differ, since a flatter band nearby can outweigh that state.", "These states are calculated without spin–orbit coupling, which would split Hg 5d.", "The remaining notes are on the crystal's structure and ground state.", "The gap in r²SCAN is typically 20 to 30% too narrow, by our tests."], "caution": "Some of these results are doubtful; see the notes after them.", "values": {"filled_shells": {"Hg 5d": {"electrons_per_atom": 9.9, "centre_eV": -5.65, "lower_mark_eV": -6.9, "upper_mark_eV": -4.3}, "O 2p": {"electrons_per_atom": 5.2, "centre_eV": -2.66, "lower_mark_eV": -6.7, "upper_mark_eV": -0.6}, "Cl 3p": {"electrons_per_atom": 5.7, "centre_eV": -2.08, "lower_mark_eV": -4.3, "upper_mark_eV": -0.9}}, "shares_within_0.3_eV_of_the_valence_band_top_percent": {"O 2p": 38, "Cl 3p": 7, "Hg 5d": 7, "the rest": 48}, "shares_within_0.3_eV_of_the_conduction_band_bottom_percent": {"Cl 3p": 13, "Hg 5d": 8, "O 2p": 7, "the rest": 73}, "shares_of_the_highest_filled_state_percent": {"O 2p": 42, "Hg 5d": 8, "Cl 3p": 5, "the rest": 45}, "shares_of_the_lowest_empty_state_percent": {"Cl 3p": 16, "Hg 5d": 8, "O 2p": 3, "the rest": 73}}, "structure": {"cell": {"a": 6.508, "b": 11.896, "c": 14.097}, "sites": [["Hg", "4a", 0, 0, 0], ["Hg", "4d", 0.1358, 0.0412, 0.25], ["Hg", "4d", 0.1521, 0.2572, 0.25], ["Hg", "8e", 0.324, 0.7091, 0.6304], ["Hg", "8e", 0.4696, 0.1163, 0.0809], ["O", "4d", 0.1453, 0.8661, 0.25], ["O", "8e", 0.2841, 0.5285, 0.5541], ["Cl", "4c", 0.0754, 0.25, 0], ["Cl", "4d", 0.3302, 0.4464, 0.25]], "relaxed_in": "r²SCAN", "starting_structure": "a measured one from the Crystallography Open Database"}, "ground_state": {"method": "r²SCAN", "program": "our DFT code", "energy_above_hull_meV_per_atom": 0, "magnetic_order": "none"}, "notes_on_the_results": {"notes": ["The rest of the states lies in shells that aren't named, such as most elements' outer s, or in no orbital, as between the atoms. At the valence-band top and conduction-band bottom it is so large that the named shells are a poor description. Most metals' empty p shells aren't projected on, so their neighbours' counts and shares take in part of that weight."]}, "run_times": {"this_property": ["Our DFT code, r²SCAN single point with density of states (48 atoms, 36 k-points, 180-point k-mesh for the density of states): 4.0 min on 16 vCPUs (Intel Xeon)."]}}